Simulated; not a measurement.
{"formula": "Y3Sb", "space_group": "P4_2/n", "property": "orbital make-up of the electronic states", "method": {"name": "r²SCAN+rVV10, with Löwdin's projections of the states", "program": "our DFT code", "known_error": "In our tests on 61 crystals, our DFT code and VASP agreed within 0.05 eV on a centre and 1 point on a share nine times in ten, but another choice of orbitals often changes a share by 10 to 60% of itself, and typically moves a centre by 0.1 eV, or by 0.3 for an early metal's d and 0.7 for a metal's p."}, "notes": ["Our DFT code projects the states on free atoms' orbitals, made orthogonal by Löwdin's method, and our own script averages over energy, so counts and shares are approximate.", "A shell's centre is the mean energy of the middle 80% of its filled states, over all its element's atoms, and its marks are the means around their 10% and 90% points. Its count includes its share of the bonds, so a formally empty shell has one too.", "Energies are from the Fermi level, and states are counted down to −17 eV. A shell may have gaps between its marks, so its centre is a mean and needn't be a level. Weight in a distant band can pull a mark far out, and the centre too.", "Densities of states are of both spins, and are converged to about 5%, except beside narrow peaks and in dips. Those at the Fermi level are averaged over about 0.1 eV, so beside a steep edge they take in its tail.", "The rest of the states lies in shells that aren't named, such as most elements' outer s, or in no orbital, as between the atoms. Most metals' empty p shells aren't projected on, so their neighbours' counts and shares take in part of that weight.", "The d shell of Y is wide enough to take in part of the neighbours' states, so its weight in the filled states and at the Fermi level can be too high.", "These states are calculated without spin–orbit coupling, which would split Sb 5p."], "caution": "The crystal's structure or ground state is in some doubt; see the notes after the results.", "structure": {"origin_choice": 2, "cell": {"a": 12.384, "c": 6.192}, "sites": [["Y", "8g", 0.0368, 0.5777, 0.23], ["Y", "8g", 0.1074, 0.2176, 0.0367], ["Y", "8g", 0.1404, 0.6674, 0.7139], ["Sb", "8g", 0.05, 0.2063, 0.5425]], "relaxed_in": "r²SCAN+rVV10", "starting_structure": "a calculated one from the Materials Project"}, "values": {"filled_shells": {"Y 4d": {"electrons_per_atom": 2.1, "centre_eV": -1.38, "lower_mark_eV": -4.7, "upper_mark_eV": -0.3}, "Sb 5s": {"electrons_per_atom": 1.5, "centre_eV": -9.95, "lower_mark_eV": -10.3, "upper_mark_eV": -9.0}, "Sb 5p": {"electrons_per_atom": 3.8, "centre_eV": -3.29, "lower_mark_eV": -4.3, "upper_mark_eV": -2.0}}, "states_at_the_fermi_level_per_eV_per_atom": 0.74, "mean_states_per_eV_per_atom_in_ranges_from_the_fermi_level": {"−1.5 to 0 eV": 0.89, "−0.3 to 0 eV": 0.74, "0 to 0.3 eV": 1.01, "0 to 1.5 eV": 0.95}, "shares_at_the_fermi_level_percent": {"Y 4d": 87, "Sb 5p": 3, "the rest": 10}, "states_at_the_fermi_level_per_eV_per_atom_of_its_element": {"Y 4d": 0.86, "Sb 5s": 0.011, "Sb 5p": 0.089}}, "ground_state": {"method": "r²SCAN+rVV10", "program": "our DFT code", "energy_above_hull_meV_per_atom": 11, "magnetic_order": "antiferromagnetic", "kind_of_order_is_decided_in_this_method": false}, "notes_on_the_results": {"notes": ["Within 1.5 eV of the Fermi level the density of states, per eV and atom and averaged over about 0.1 eV, is highest (1.33) at −0.60 eV. It stays above half of that from −1.28 to −0.12 eV. Within 1.5 eV of the Fermi level it is lowest (0.52) at the lower end of that range.", "The remaining notes are on the crystal's structure and ground state.", "The magnetic order is undecided, since the lowest states are too close to rank with confidence. DFT often gives a metal weak moments that the real one lacks, so this one's may not be real.", "In its magnetic order, a distortion shifts atoms by up to 0.02 Å, which is averaged out in the structure that is given."]}, "run_times": {"this_property": ["Our DFT code, r²SCAN+rVV10 single point with density of states, with its SCF unconverged (64 atoms, 4×4×4 k-mesh, 7×7×7 k-mesh for the density of states, spin-polarised): 31 min on 32 vCPUs (AMD EPYC).", "Our DFT code, r²SCAN+rVV10 single point with density of states (64 atoms, 4×4×4 k-mesh, 7×7×7 k-mesh for the density of states, spin-polarised): 2.3 h on 32 vCPUs (Intel Xeon).", "Together these used 91 vCPU-hours."]}}